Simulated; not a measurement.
{"material": "amorphous SiO₂/largely crystalline HfO₂ with an oxide layer of 50% Ge and 50% Ho", "family": "dipole layers between amorphous silica and largely crystalline hafnia", "design": {"dopant": "Ho", "codopant": "Ge", "share": 50}, "added_cations_1e14_per_cm2": {"Ge": 3.63, "Ho": 3.63}, "method": "Learned potentials made this structure. NEP89 quenched the two films, and PET-MAD relaxed them, and then, with every mass set to 25 u, melted the middle of the stack at 5000 K, held it at 3200 K for 4.5 ps, cooled it to 1400 K in 9 ps and then to 100 K, and relaxed it. r²SCAN in our DFT code at 500 eV (PAW, Γ point, dipole correction) then relaxed it for up to 12 steps, towards 0.12 eV/Å. Atoms tagged 0 stayed where the potentials put them, and those tagged 2 moved as one body. The undoped stacks' and crystalline oxides' values were calculated beforehand in our DFT code, with the same PAW files. A threshold shift is the vacuum step of a blank, which is the same stack with a layer of HfO₂, less this stack's. The learned potential is poor for open 4f shells, so it melted Y in place of Ho, and only the DFT relaxation tells the two apart. There Ho is trivalent, with its 4f electrons held in the core, so their levels are left out of the gap.", "check_against_measurements": "This method missed its check: for six elements, differences between mean shifts were 0.32 V off, where 0.25 was allowed and predicting no change gives 0.44. That supports a large change's direction, and not its size. The other quantities are unchecked. No measured shift was compared for Ge. No measured shift was compared for Ho.", "limits": "There is no silicon channel, gate metal or fixed charge, and the layer was put at the interface by hand. The potentials have no explicit long-range electrostatics. PET-MAD's energies favour large dipoles more than r²SCAN's do, so it probably exaggerates differences between layers. The slab's free faces can set its gap. The melt's height is fixed by an assumed volume for each oxide, which the added thickness mostly repeats.", "note": "This is one small glass. Its step scatters from glass to glass by 0.6 to 1.2 V, depending on the layer, so only the mean of many is a prediction. A state's shares are as our DFT code divides it among the atoms, and another division would give other shares.", "caution": "Some of these results are doubtful; see the notes after them.", "zero_of_the_shifts": "The blank only adds HfO₂ to HfO₂, which should shift nothing, yet its vacuum step lies 0.26 ± 0.05 V from that of the stack with no layer, for an unknown cause. So the zero of these shifts is unsure by about that much, and those from the blank were mostly more negative than the measured ones. This layer's mean shift is negative from the blank and positive from the stack with no layer, so the calculation doesn't show which way it moves a threshold.", "threshold_shift_of_all_cells_V": {"mean": -0.225, "standard_error": 0.069, "cells": 126, "mean_from_the_stack_with_no_layer": 0.033}, "r2SCAN": {"vacuum_step_hafnia_less_silica_eV": -0.794, "slab_gap_eV": 4.096, "highest_filled_state_shares": {"O": 0.95, "Si": 0.0, "Hf": 0.05, "Ho": 0.0, "Ge": 0.0}, "lowest_empty_state_shares": {"O": 0.57, "Si": 0.02, "Hf": 0.25, "Ho": 0.06, "Ge": 0.1}, "threshold_shift_V": -0.213, "largest_force_left_eV_per_angstrom": 0.091, "dopants": {"Ge": {"effective_coordination_number": 3.96, "oxygen_bond_angstrom": 1.753, "share_of_its_oxygens_on_Si": 0.27, "share_of_its_oxygens_on_Hf": 0.6}, "Ho": {"effective_coordination_number": 5.13, "oxygen_bond_angstrom": 2.224, "share_of_its_oxygens_on_Si": 0.17, "share_of_its_oxygens_on_Hf": 0.67}}, "Si_O_Si_bridges": 45, "oxygens_on_one_Si": 6, "O_O_bonds": 0}, "structure_from_the_learned_potentials": {"cell_angstrom": [10.5, 10.5, 29.0], "elements": "O Si O Si O O O O O O Si O Si O O O O Si O Si O O O Si O O Si O O O O Si Si Si O O Si O Si O O O O O O O Si Si Si O Si O Si Si O Si O O O O Si O Si Si O O O O O O Si O O Hf O O Hf Hf Hf Hf O Hf O O Hf O Hf Hf Hf Hf O Hf O O O Hf O O Hf Hf O O O O O O O O O O O Hf Hf O O O O O Hf O Hf Hf O Hf Hf O O O Hf O O O O O O O Hf O O O O O O O Ho O O O O Ge Ho O Ge O O O Ge O O O O Ho O O Ho Ge", "tags": "0111001110100100101001000110011000001110001100011101000001111011111110112112122221121222211112211221122221221212112122212112111222211211111212111111111111111111111111", "positions_angstrom": [[3.092, 1.121, 7.532], [9.775, 8.19, 11.723], [5.378, 5.75, 9.793], [5.868, 9.161, 10.725], [2.183, 6.984, 5.74], [3.866, 6.94, 7.781], [1.706, 2.341, 9.379], [10.371, 7.509, 10.395], [2.927, 1.27, 11.384], [9.058, 6.115, 8.45], [3.015, 10.248, 10.778], [5.565, 9.463, 7.373], [1.804, 0.98, 8.497], [0.679, 3.084, 11.656], [3.583, 2.873, 5.718], [0.832, 9.074, 6.379], [8.753, 3.748, 10.499], [8.568, 6.41, 6.939], [1.974, 10.227, 9.522], [7.041, 9.083, 7.935], [3.903, 4.361, 8.015], [0.366, 5.064, 10.01], [1.005, 6.893, 8.052], [4.42, 4.039, 6.5], [9.868, 6.897, 6.05], [5.819, 7.761, 11.485], [6.863, 1.33, 11.721], [9.535, 0.22, 5.371], [8.294, 2.97, 8.0], [8.387, 1.33, 12.296], [4.423, 9.698, 10.221], [8.001, 0.454, 5.904], [0.483, 0.132, 6.106], [3.167, 1.306, 5.926], [6.786, 10.088, 5.166], [8.024, 4.979, 6.316], [2.935, 5.379, 11.533], [6.925, 5.461, 12.183], [8.27, 5.928, 12.995], [7.524, 7.674, 7.181], [7.779, 2.079, 5.725], [0.487, 0.898, 7.552], [6.935, 8.983, 9.519], [9.58, 4.972, 12.569], [7.997, 10.326, 7.433], [5.934, 3.531, 6.707], [3.774, 6.914, 6.137], [8.355, 2.499, 9.563], [2.105, 2.607, 10.924], [2.594, 9.306, 12.026], [7.532, 3.424, 6.649], [4.352, 5.776, 12.227], [3.947, 5.738, 8.888], [5.308, 9.598, 5.776], [4.627, 8.132, 5.425], [0.841, 7.464, 6.528], [4.285, 0.281, 5.359], [9.496, 1.363, 9.964], [6.37, 10.304, 11.735], [9.233, 9.599, 11.174], [9.571, 0.638, 11.435], [4.343, 5.45, 5.672], [10.472, 6.416, 9.213], [5.667, 6.153, 11.374], [6.925, 1.952, 10.206], [1.723, 5.702, 12.472], [3.132, 3.79, 11.194], [2.849, 6.048, 10.027], [9.506, 10.378, 15.607], [1.712, 0.873, 5.294], [10.125, 4.244, 11.186], [6.006, 2.091, 12.876], [3.72, 3.14, 21.828], [2.886, 10.276, 16.439], [2.302, 1.84, 19.971], [8.92, 8.386, 23.782], [1.131, 8.743, 18.852], [10.217, 3.135, 23.41], [2.306, 8.388, 22.309], [4.969, 3.136, 23.412], [6.441, 10.136, 22.02], [5.593, 1.635, 17.543], [4.965, 10.181, 17.677], [8.969, 6.635, 21.824], [8.791, 9.991, 19.647], [8.92, 1.388, 23.782], [10.217, 6.635, 23.41], [10.218, 10.135, 23.411], [7.554, 1.386, 22.306], [2.486, 7.003, 16.533], [2.65, 8.434, 20.255], [3.954, 3.412, 19.759], [10.255, 3.787, 15.804], [8.969, 10.134, 21.825], [3.671, 8.388, 23.786], [3.663, 3.388, 15.707], [2.627, 10.165, 18.492], [3.671, 4.892, 23.786], [2.305, 4.889, 22.311], [3.695, 6.515, 19.621], [5.053, 8.234, 19.438], [0.861, 4.886, 23.832], [3.671, 1.389, 23.785], [8.921, 4.887, 23.783], [1.192, 6.638, 22.021], [7.307, 2.949, 17.881], [8.971, 3.136, 21.824], [6.114, 8.385, 23.83], [1.339, 8.809, 16.799], [6.442, 3.135, 22.021], [8.702, 6.123, 17.552], [4.968, 10.135, 23.411], [9.403, 7.516, 16.311], [7.669, 8.301, 20.102], [6.113, 1.385, 23.833], [10.309, 8.208, 20.297], [1.192, 3.136, 22.023], [1.192, 10.138, 22.022], [7.555, 4.886, 22.307], [0.128, 0.17, 19.209], [2.304, 1.387, 22.311], [8.946, 6.874, 19.646], [1.829, 6.837, 18.436], [7.554, 8.386, 22.307], [4.182, 9.986, 19.705], [5.056, 5.004, 19.822], [4.147, 3.214, 17.704], [3.72, 10.137, 21.827], [4.968, 6.635, 23.41], [6.441, 6.635, 22.02], [3.72, 6.639, 21.826], [8.135, 4.992, 20.111], [7.524, 8.517, 16.057], [0.863, 8.386, 23.834], [5.727, 3.392, 15.342], [7.924, 1.286, 20.226], [8.463, 3.096, 19.555], [4.216, 6.506, 17.618], [1.426, 1.452, 17.058], [0.863, 1.385, 23.834], [2.534, 4.827, 20.173], [6.113, 4.885, 23.832], [5.025, 1.478, 19.514], [1.798, 10.464, 14.636], [8.26, 4.278, 16.18], [8.327, 2.637, 14.687], [10.265, 2.866, 18.885], [8.554, 7.386, 12.37], [9.503, 8.456, 18.078], [1.33, 9.801, 13.124], [1.012, 4.913, 14.348], [0.558, 6.647, 15.634], [6.686, 2.181, 14.487], [8.298, 5.977, 14.624], [2.096, 2.931, 14.584], [7.665, 0.079, 17.98], [1.035, 1.639, 18.768], [0.263, 8.423, 13.01], [2.905, 5.267, 15.543], [4.08, 1.369, 16.005], [0.362, 0.658, 12.448], [5.57, 8.136, 17.262], [6.612, 0.773, 15.64], [3.786, 8.501, 15.938], [0.214, 1.763, 15.172], [7.95, 10.24, 16.279]]}, "structure_after_r2SCAN": {"cell_angstrom": [10.5, 10.5, 29.0], "elements": "O Si O Si O O O O O O Si O Si O O O O Si O Si O O O Si O O Si O O O O Si Si Si O O Si O Si O O O O O O O Si Si Si O Si O Si Si O Si O O O O Si O Si Si O O O O O O Si O O Hf O O Hf Hf Hf Hf O Hf O O Hf O Hf Hf Hf Hf O Hf O O O Hf O O Hf Hf O O O O O O O O O O O Hf Hf O O O O O Hf O Hf Hf O Hf Hf O O O Hf O O O O O O O Hf O O O O O O O Ho O O O O Ge Ho O Ge O O O Ge O O O O Ho O O Ho Ge", "tags": "0111001110100100101001000110011000001110001100011101000001111011111110112112122221121222211112211221122221221212112122212112111222211211111212111111111111111111111111", "positions_angstrom": [[3.092, 1.121, 7.532], [9.682, 8.144, 11.636], [5.348, 5.752, 9.788], [5.812, 9.123, 10.707], [2.183, 6.984, 5.74], [3.866, 6.94, 7.781], [1.701, 2.325, 9.387], [10.404, 7.469, 10.377], [2.886, 1.216, 11.38], [9.058, 6.115, 8.45], [2.97, 10.201, 10.752], [5.565, 9.463, 7.373], [1.804, 0.98, 8.497], [0.611, 3.048, 11.63], [3.583, 2.873, 5.718], [0.832, 9.074, 6.379], [8.687, 3.675, 10.482], [8.568, 6.41, 6.939], [1.944, 10.202, 9.485], [7.041, 9.083, 7.935], [3.903, 4.361, 8.015], [0.317, 4.994, 9.949], [1.005, 6.893, 8.052], [4.42, 4.039, 6.5], [9.868, 6.897, 6.05], [5.74, 7.74, 11.495], [6.787, 1.296, 11.614], [9.535, 0.22, 5.371], [8.294, 2.97, 8.0], [8.318, 1.274, 12.18], [4.372, 9.653, 10.186], [8.001, 0.454, 5.904], [0.483, 0.132, 6.106], [3.167, 1.306, 5.926], [6.786, 10.088, 5.166], [8.024, 4.979, 6.316], [2.842, 5.356, 11.512], [6.812, 5.386, 12.117], [8.158, 5.876, 12.882], [7.524, 7.674, 7.181], [7.779, 2.079, 5.725], [0.487, 0.898, 7.552], [6.889, 8.94, 9.51], [9.479, 4.93, 12.491], [7.997, 10.326, 7.433], [5.934, 3.531, 6.707], [3.774, 6.914, 6.137], [8.306, 2.444, 9.521], [2.059, 2.565, 10.949], [2.509, 9.237, 11.966], [7.532, 3.424, 6.649], [4.243, 5.788, 12.216], [3.947, 5.738, 8.888], [5.308, 9.598, 5.776], [4.627, 8.132, 5.425], [0.841, 7.464, 6.528], [4.285, 0.281, 5.359], [9.441, 1.304, 9.85], [6.3, 10.271, 11.711], [9.117, 9.525, 11.043], [9.473, 0.559, 11.297], [4.343, 5.45, 5.672], [10.48, 6.382, 9.197], [5.568, 6.138, 11.374], [6.867, 1.865, 10.08], [1.585, 5.703, 12.377], [3.071, 3.758, 11.235], [2.808, 5.996, 9.993], [9.217, 10.396, 15.331], [1.712, 0.873, 5.294], [10.067, 4.19, 11.129], [5.894, 2.144, 12.654], [3.345, 3.189, 21.546], [2.642, 10.315, 16.238], [1.947, 1.889, 19.716], [8.546, 8.436, 23.5], [0.803, 8.799, 18.586], [9.843, 3.184, 23.128], [1.931, 8.437, 22.028], [4.595, 3.185, 23.13], [6.066, 10.185, 21.738], [5.317, 1.674, 17.325], [4.655, 10.223, 17.442], [8.595, 6.684, 21.543], [8.454, 10.037, 19.369], [8.546, 1.438, 23.5], [9.842, 6.684, 23.128], [9.844, 10.184, 23.129], [7.18, 1.435, 22.025], [2.214, 7.043, 16.293], [2.304, 8.487, 19.991], [3.596, 3.456, 19.492], [10.046, 3.782, 15.655], [8.595, 10.184, 21.543], [3.297, 8.438, 23.504], [3.4, 3.402, 15.466], [2.3, 10.223, 18.253], [3.296, 4.942, 23.504], [1.93, 4.938, 22.029], [3.364, 6.56, 19.355], [4.714, 8.287, 19.187], [0.487, 4.935, 23.551], [3.296, 1.438, 23.503], [8.546, 4.937, 23.501], [0.818, 6.687, 21.74], [7.016, 2.992, 17.627], [8.596, 3.185, 21.542], [5.739, 8.434, 23.548], [1.029, 8.847, 16.535], [6.068, 3.184, 21.74], [8.502, 6.177, 17.32], [4.594, 10.184, 23.13], [9.169, 7.588, 16.067], [7.328, 8.349, 19.803], [5.738, 1.435, 23.551], [9.964, 8.276, 20.035], [0.817, 3.185, 21.741], [0.817, 10.187, 21.74], [7.181, 4.935, 22.025], [-0.206, 0.228, 18.943], [1.93, 1.436, 22.029], [8.624, 6.922, 19.383], [1.531, 6.892, 18.176], [7.18, 8.436, 22.025], [3.852, 10.036, 19.461], [4.702, 5.039, 19.582], [3.849, 3.25, 17.458], [3.345, 10.186, 21.545], [4.594, 6.684, 23.129], [6.066, 6.685, 21.738], [3.346, 6.688, 21.544], [7.769, 5.046, 19.836], [7.231, 8.531, 15.815], [0.488, 8.435, 23.552], [5.449, 3.435, 15.111], [7.574, 1.335, 19.947], [8.138, 3.146, 19.326], [3.946, 6.557, 17.37], [1.117, 1.502, 16.815], [0.488, 1.434, 23.552], [2.174, 4.875, 19.878], [5.738, 4.934, 23.55], [4.695, 1.524, 19.274], [1.582, 10.546, 14.463], [8.091, 4.306, 16.046], [8.096, 2.697, 14.526], [9.933, 2.94, 18.638], [8.451, 7.31, 12.208], [9.195, 8.549, 17.818], [1.208, 9.778, 12.993], [0.77, 4.91, 14.211], [0.3, 6.665, 15.411], [6.46, 2.251, 14.303], [8.142, 5.978, 14.495], [1.816, 2.946, 14.363], [7.342, 0.134, 17.692], [0.688, 1.699, 18.508], [0.114, 8.421, 12.948], [2.623, 5.279, 15.358], [3.811, 1.406, 15.778], [0.302, 0.602, 12.22], [5.274, 8.196, 17.04], [6.321, 0.799, 15.37], [3.52, 8.546, 15.716], [-0.049, 1.787, 14.965], [7.654, 10.259, 15.997]]}, "notes_on_the_results": {"known_limit": "Where our DFT code holds a lanthanide's 4f shell in the core, it uses pslibrary's PAW files with an added f projector. That projector was set by agreement with VASP, so a repeat in VASP isn't wholly independent. "}, "run_times": ["melt and quench of 2 cells with the learned potential PET-MAD, 64 runs (166 atoms): 2,345 to 5,804 s each on 4 vCPUs (AMD EPYC, Intel Xeon).", "r²SCAN relaxation in our DFT code, 127 runs (166 atoms): 104 to 1,293 s each on 16 vCPUs (AMD EPYC, Intel Xeon).", "HSE06 single point in our DFT code, 4 runs (166 atoms): 643 to 992 s each on 16 vCPUs (AMD EPYC)."]}